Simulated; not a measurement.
{"material": "anatase TiO₂ with 2 La for Ti and 2 interstitial Li in 8 formula units, in the lowest arrangement found, stress-free", "wanted": "its permittivity, soft modes and gap, as a capacitor's dielectric", "series": ["anatase TiO₂ with 2 La for Ti in 8 formula units, made neutral, in the lowest arrangement found, stress-free: what makes it neutral changes", "anatase TiO₂ with 2 M for Ti and 2 interstitial Li in 8 formula units, in the lowest arrangement found, stress-free: M changes", "anatase TiO₂ with n times 1 La for Ti and 1 interstitial Li, in the lowest arrangement found, stress-free: the share changes"], "method": "Plane-wave PAW DFT in VASP 6.6.1 (a patched build, r10), at 0 K and without spin, in a neutral periodic cell, Ti₆La₂Li₂O₁₆. It has a cutoff of 600 eV, mostly the GW potentials, a correction for Pulay stress, and 8 k-points, moved a quarter of a step off Γ. The learned potential PET-MAD relaxed all 27 distinct arrangements of the added and missing atoms. It then searched for distortions from 201 shaken starts, and PBEsol relaxed its lowest 7 minima and went on from the lowest. The arrangements had two searches, of which the second and longer favoured symmetric ones, and replaced the first only if PBEsol put it 3 meV per formula unit lower. As the cell repeats, its added La and Li atoms form endless rows of sites under 4 Å apart. Each functional relaxed the atoms and the lattice itself, and went on downhill wherever a vibration at Γ was unstable, alone or with a strain, whose stiffness was taken from the learned potential. So only distortions with this cell's period were tried. Force constants are by central differences: along all 75 directions in PBEsol, and along the soft and polar ones (13 in r²SCAN+rVV10 and 17 in the LDA) in the others, with PBEsol's between the rest. Optical permittivities and Born charges are by perturbation theory, which VASP doesn't have for meta-GGAs. So each permittivity that is labelled r²SCAN+rVV10 has that functional's structure and forces, but PBEsol's optical part and Born charges on that structure. For fields of 1 MV/cm, the atoms are relaxed at fixed strain under the field's forces on their zero-field Born charges, with the symmetry that the field leaves. Gaps are on a finer mesh through Γ. A hybrid's is for the r²SCAN+rVV10 structure, as PBEsol's gap there plus the hybrid's change from it on a coarse mesh. The dielectric-dependent hybrid is PBE0 with its share of exact exchange set to 1 over PBEsol's mean optical permittivity there.", "definitions": "Permittivities are relative and at fixed strain, for one domain with classical ions at 0 K, and have no part from moving walls, hopping defects or carriers. a, b and c are the conventional axes of the ideal anatase structure, as this cell deforms them. Where it shears them, values along a, b and c are along the three perpendicular directions that lie nearest to them. A mean is a third of the trace. A numerical range is for every force constant being 0.1 eV/Å² stiffer or softer, and a permittivity is given as over a value where a direction that carries a dipole is too flat to resolve. The permittivity between two fields is the change in electric displacement over the change in field, each applied to the relaxed cell. An axis's soft mode is the lowest transverse vibration that gives at least a tenth of the ions' permittivity along it, or else the one that gives most. Where several give about a tenth, a slight change in the forces can change which that is. A negative frequency is an imaginary one. A polar distortion is one that allows a polarisation which the ions on their ideal sites wouldn't, and may be only a dopant's off-centring. Shifts are from the nearest ideal sites, less the anions' mean shift. Their polarisation has no part from the electrons, and includes that of the atoms that move around a dopant or vacancy, which isn't ferroelectricity. Space groups hold within 0.012 Å, and coordinations are Hoppe's effective ones. A cell's framework is the bonds of the cations on Ti's sites, up to 1.3 times each one's mean length. The cell counts as its phase while it keeps most of the ideal framework's bonds, gains few others, and keeps roughly its shape, so it may be tilted, distorted, or rebuilt around a dopant.", "known_errors": ["Against measurements, where the first method is judged by marks that were set beforehand. In these checks alone, a cell with any polar distortion counts as having a 1/ε of 0, since none of the measured crystals is ferroelectric.", "1/ε of rutile, anatase, SnO₂ and GeO₂ at room temperature, in r²SCAN+rVV10, PBEsol and the LDA: 7 values are off by a mean 27%, 31% and 21%, or with signs −23%, −31% and −19% (mark 20%). That misses.", "1/ε of rutile, titanates and BaZrO₃ under 50 K, in r²SCAN+rVV10, PBEsol and the LDA: 6 values are off by a mean 32%, 49% and 31%, or with signs −27%, −49% and −2.7% (mark 20%). That misses.", "1/ε between undoped oxides or their axes, in r²SCAN+rVV10, PBEsol and the LDA: 20 changes are off by 23%, 24% and 26% of their mean size (mark 50%); the sign is right in 20, 20 and 20 of 20 (mark 80%). That passes. Scored again afterwards, with each polar cell's own permittivity: 20 changes are off by 24%, 26% and 26% of their mean size; the sign is right in 20, 19 and 20 of 20.", "1/ε with doping or alloying, in rutile, perovskites and MgO, where Al in rutile has only a sign, in r²SCAN+rVV10, PBEsol and the LDA: 7 changes are off by 132%, 122% and 136% of their mean size (mark 50%); the sign is right in 8, 5 and 7 of 10 (mark 80%). That misses. Scored again afterwards, with each polar cell's own permittivity: 7 changes are off by 62%, 72% and 63% of their mean size; the sign is right in 8, 6 and 7 of 10.", "SrTiO₃'s permittivity between ±1 MV/cm at room temperature, from a fit that is probably extrapolated, and which of two directions in rutile a field lowers more, in r²SCAN+rVV10, PBEsol and the LDA: 1 value is off by 39%, 54% and 17%, or with signs 39%, 54% and 17% (mark 30%); the sign is right in 1, 1 and 1 of 1 (mark 100%). That misses.", "Undoped oxides' soft modes at room temperature, in r²SCAN+rVV10, PBEsol and the LDA: 11 values are off by a mean 17%, 27% and 15%, or with signs −14%, −27% and −9% (mark 15%). That misses.", "Undoped oxides' lattice constants at room temperature, in r²SCAN+rVV10, PBEsol and the LDA: 12 values are off by a mean 0.2%, 0.3% and 1.2%, or with signs −0.2%, −0.3% and −1.2% (mark 0.5%). That passes.", "Undoped oxides' optical permittivity, which for the first method is PBEsol's on its structure, in r²SCAN+rVV10, PBEsol and the LDA: 7 values are off by a mean 15%, 16% and 15%, or with signs 15%, 16% and 15% (mark 10%). That misses.", "Undoped oxides' gaps, mostly optical ones, in HSE06, the dielectric-dependent hybrid, r²SCAN+rVV10, PBEsol and the LDA: 18 values are off by a mean 8%, 6%, 29%, 42% and 40%, or with signs −2.6%, 3.0%, −29%, −42% and −40% (mark 10%); 11 changes are off by 38%, 20%, 38%, 48% and 43% of their mean size (mark 50%); the sign is right in 10, 11, 10, 9 and 10 of 11 (mark 80%). That passes.", "A ferroelectric cell's permittivity is that of one frozen domain. So a dopant or strain that makes it more polar can lower it here, and yet raise it at room temperature, by bringing the Curie point nearer. No such permittivity has a check against measurements.", "A finer k-mesh moved a soft mode's force constant by up to 0.1 eV/Å² in rutile, anatase and SrTiO₃, which is about 3% of a permittivity of 100, and 30% of one of 1,000. Equivalent axes can differ by as much. Four cases were repeated whole on finer meshes, which moved their gaps by under 1%.", "In the first 63 repeats in Quantum ESPRESSO, with other potentials, PBEsol's 1/ε differed by a median 3%. Soft crystals differed more: KTaO₃'s permittivity was about 330 here and 2,500 there, and BaO's 109 and 75.", "A doped cell is one arrangement, and not an average over them. So the arrangement, and the cell's shape, can decide the sign of a change, and of a trend with the share.", "The learned potential slightly favours polar forms. Of the first 135 cells that were searched again from another seed, two ended lower, by 1 and 4 meV per formula unit. "], "doubts": ["Some of these results are doubtful; see the notes after them."], "static_permittivity_along_a_b_c": {"r²SCAN+rVV10": [57.4, 38.6, 29.1], "PBEsol": [53.3, 39.7, 28.6], "LDA": [53.0, 36.6, 26.3]}, "mean_static_permittivity": {"r²SCAN+rVV10": 41.7, "PBEsol": 40.6, "LDA": 38.6}, "principal_static_permittivities": {"r²SCAN+rVV10": [27.7, 38.4, 59.0], "PBEsol": [27.4, 39.8, 54.4], "LDA": [25.6, 36.5, 53.7]}, "optical_permittivity_along_a_b_c": {"PBEsol on the r²SCAN+rVV10 structure": [5.91, 5.49, 5.31], "PBEsol": [5.9, 5.45, 5.31], "LDA": [6.04, 5.53, 5.42]}, "along a (the most polarisable axis in PBEsol)": {"static_permittivity's_numerical_range": {"r²SCAN+rVV10": [55.3, 60.3], "PBEsol": [51.9, 55.1], "LDA": [50.8, 56.3]}, "permittivity_between_fields_of_±1_MV_per_cm": {"r²SCAN+rVV10": 60.5, "PBEsol": 54.9, "LDA": 53.2}, "polarisation_gained_in_each_field_uC_per_cm2": {"r²SCAN+rVV10": [5.27, 5.27], "PBEsol": [4.77, 4.77], "LDA": [4.62, 4.62]}, "energy_stored_in_each_field_J_per_cm3": {"r²SCAN+rVV10": [2.7, 2.7], "PBEsol": [2.41, 2.41], "LDA": [2.31, 2.31]}}, "soft_mode_along_a_b_c_per_cm": {"r²SCAN+rVV10": [105, 174, 138], "PBEsol": [105, 171, 139], "LDA": [99, 175, 223]}, "its_share_of_the_ions'_permittivity": {"r²SCAN+rVV10": [0.16, 0.16, 0.11], "PBEsol": [0.11, 0.23, 0.13], "LDA": [0.17, 0.16, 0.26]}, "the_cell's_lowest_and_highest_optical_vibration_per_cm": {"PBEsol": [50, 828]}, "gap_eV": {"r²SCAN+rVV10": 2.42, "PBEsol": 2.03, "LDA": 1.96, "HSE06": 3.56, "dielectric-dependent hybrid": 3.66}, "dielectric-dependent_hybrid's_share_of_exact_exchange": 0.18, "space_group": {"r²SCAN+rVV10": "P-1", "PBEsol": "P-1", "LDA": "P-1"}, "a_b_c_A": {"r²SCAN+rVV10": [3.759, 3.845, 11.201], "PBEsol": [3.749, 3.851, 11.163], "LDA": [3.709, 3.821, 11.026]}, "angles_deg": {"r²SCAN+rVV10": [92.7, 101.5, 89.6], "PBEsol": [92.3, 101.6, 89.6], "LDA": [92.4, 101.1, 89.8]}, "volume_per_formula_unit_A3": {"r²SCAN+rVV10": 39.6, "PBEsol": 39.44, "LDA": 38.3}, "mean_polar_shift_of_Ti_along_a_b_c_A": {"r²SCAN+rVV10": [0.0, 0.0, 0.0], "PBEsol": [0.0, 0.0, 0.0], "LDA": [0.0, 0.0, 0.0]}, "what_explains_them_in_r²SCAN+rVV10": {"by_element": {"La": {"mean_bond_A": 2.453, "shortest_bond_A": 2.344, "coordination": 6.8, "largest_shift_A": 0.77, "mean_PBEsol_born_charge_along_a_b_c_e": [4.3, 4.38, 4.39]}, "Ti": {"mean_bond_A": 1.92, "shortest_bond_A": 1.819, "coordination": 5.2, "largest_shift_A": 0.96, "mean_PBEsol_born_charge_along_a_b_c_e": [6.46, 5.74, 5.33]}, "O": {"largest_shift_A": 1.27, "mean_PBEsol_born_charge_along_a_b_c_e": [-3.05, -2.81, -2.65]}, "Li": {"mean_bond_A": 1.921, "shortest_bond_A": 1.9, "coordination": 5.0, "largest_shift_A": 0.54, "mean_PBEsol_born_charge_along_a_b_c_e": [0.76, 0.89, 0.82]}}, "framework's_bonds": {"ideal": 48, "lost": 4, "new": 4}, "valence_edge": {"over_the_mean_potential_at_the_oxygen_cores_eV": 122.41, "elements'_shares": {"O": 0.98}}, "conduction_edge": {"over_the_mean_potential_at_the_oxygen_cores_eV": 124.83, "elements'_shares": {"Ti": 0.96}}}, "changes": {"from": "anatase TiO₂, stress-free", "1000 over the mean static permittivity": {"r²SCAN+rVV10": 3.0, "PBEsol": 5.4, "LDA": 3.5, "methods_agree_on_the_sign": "yes"}, "the permittivity between fields of ±1 MV/cm along the most polarisable axis": {"r²SCAN+rVV10": 3.2, "PBEsol": -7.7, "LDA": 0.1, "methods_agree_on_the_sign": "no"}, "the gap, in eV": {"r²SCAN+rVV10": -0.13, "PBEsol": -0.11, "LDA": -0.15, "HSE06": -0.13, "dielectric-dependent hybrid": 0.16, "methods_agree_on_the_sign": "no"}}, "r²SCAN+rVV10_structure": {"cell_A": [[3.746, 3.852, -0.509], [3.726, -3.835, -0.312], [1.029, 0.241, -11.151]], "fractional_positions": {"La": "0.0938 0.6109 0.5006; 0.6562 0.6391 0.2494", "Ti": "0.6303 0.1293 0.4802; 0.1197 0.1207 0.2698; 0.9631 0.9695 0.9831; 0.3078 0.7878 0.7550; 0.7869 0.2805 0.7669; 0.4422 0.4622 0.9950", "O": "0.9211 0.3600 0.3482; 0.0736 0.5154 0.7206; 0.0215 0.0072 0.7992; 0.3296 0.8918 0.3252; 0.2248 0.2206 0.9661; 0.4204 0.3582 0.4248; 0.5252 0.0294 0.7839; 0.9632 0.9844 0.1575; 0.3950 0.8906 0.5858; 0.2131 0.7217 0.9561; 0.5369 0.5283 0.7939; 0.7868 0.2656 0.5925; 0.6764 0.7346 0.0294; 0.8289 0.8900 0.4018; 0.7285 0.2428 0.9508; 0.3550 0.3594 0.1642", "Li": "0.2771 0.2762 0.7913; 0.4729 0.9738 0.9587"}}, "notes_on_the_results": {"doubts": ["The anatase cell is partly rebuilt, since its framework has 4 bonds that the ideal phase lacks."]}, "run_times": ["a search with the learned potential PET-MAD (26 atoms): 164 s on 16 vCPUs (AMD EPYC).", "a search with the learned potential PET-MAD (26 atoms): 262 s on 32 vCPUs (AMD EPYC).", "PBEsol relaxation in VASP, 8 runs (26 atoms): 179 to 275 s each on 16 vCPUs (AMD EPYC, Intel Xeon).", "PBEsol forces on displaced atoms in VASP, 4 runs (26 atoms): 921 to 1,266 s each on 16 vCPUs (AMD EPYC, Intel Xeon).", "r²SCAN+rVV10 relaxation in VASP, 2 runs (26 atoms): 723 to 1,561 s each on 16 vCPUs (AMD EPYC).", "PBEsol permittivity and Born charges by perturbation theory in VASP, 2 runs (26 atoms): 840 to 1,568 s each on 16 vCPUs (AMD EPYC, Intel Xeon).", "r²SCAN+rVV10 forces on displaced atoms in VASP, 3 runs (26 atoms): 1,056 to 1,481 s each on 16 vCPUs (AMD EPYC, Intel Xeon).", "r²SCAN+rVV10 relaxation under constant forces in VASP (26 atoms): 1,281 s on 16 vCPUs (AMD EPYC).", "r²SCAN+rVV10 levels on a fine mesh in VASP (26 atoms): 728 s on 16 vCPUs (AMD EPYC).", "PBEsol relaxation under constant forces in VASP (26 atoms): 227 s on 16 vCPUs (AMD EPYC).", "PBEsol levels on a fine mesh in VASP, 2 runs (26 atoms): 373 to 434 s each on 16 vCPUs (AMD EPYC).", "LDA relaxation in VASP (26 atoms): 461 s on 16 vCPUs (Intel Xeon).", "LDA forces on displaced atoms in VASP, 3 runs (26 atoms): 157 to 804 s each on 16 vCPUs (AMD EPYC).", "LDA permittivity and Born charges by perturbation theory in VASP (26 atoms): 853 s on 16 vCPUs (AMD EPYC).", "LDA relaxation under constant forces in VASP (26 atoms): 156 s on 16 vCPUs (Intel Xeon).", "LDA levels on a fine mesh in VASP (26 atoms): 294 s on 16 vCPUs (AMD EPYC).", "HSE06 single point in VASP (26 atoms): 715 s on 32 vCPUs (Intel Xeon).", "dielectric-dependent hybrid single point in VASP (26 atoms): 815 s on 32 vCPUs (AMD EPYC)."]}